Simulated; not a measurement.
{"formula": "Y3RuO6", "space_group": "R-3", "property": "refractive index and optical absorption", "method": {"name": "r²SCAN by independent particles, moved to HSE06's gap, without excitons, local fields, phonons or spin–orbit coupling", "program": "dft", "known_error": "We have no test on magnets, and in our tests on 54 other crystals with direct gaps over 1.2 eV, it missed the refractive index measured below the gap by 3% on average."}, "notes": ["The onsets share the error of HSE06's gap. In our one test on a magnet of a 4d or 5d metal HSE06's gap was about 2 eV wider than the measured one, and in 44 magnetic insulators of 3d metals it missed by 0.7 eV on average.", "Coordinates of k are in the reciprocal axes of the conventional cell.", "The remaining notes are on the crystal's structure and ground state.", "r²SCAN can choose the wrong magnetic order, or give one to a crystal that really has none."], "caution": "Some of these results are doubtful; see the notes after them.", "structure": {"cell": {"a": 9.752, "c": 9.482}, "sites": [["Y", "18f", 0.0478, 0.2676, 0.1671], ["Ru", "3a", 0, 0, 0], ["Ru", "3b", 0, 0, 0.5], ["O", "18f", 0.032, 0.209, 0.9034], ["O", "18f", 0.0433, 0.2003, 0.3961]], "relaxed_in": "r²SCAN", "starting_structure": "a calculated one from the Alexandria database"}, "values": {"refractive_index_at_long_wavelengths": 2.15, "electronic_permittivity": 4.64, "refractive_index_at_589_nm": 2.25, "refractive_index_at_589_nm_by_polarisation": {"across c": 2.29, "along c": 2.14}, "birefringence_at_long_wavelengths": 0.119, "birefringence_at_589_nm": 0.149, "abbe_number": null, "onset_of_direct_absorption_at_1_per_μm_eV": 2.35, "onset_above_band_gap_eV": 0.18, "onset_of_direct_absorption_at_10_per_μm_eV": 4.52, "direct_absorption_at_589_nm_per_μm": 0, "efficiency_of_an_ideal_solar_cell_0.5_μm_thick_by_direct_absorption_percent": 11.0}, "ground_state": {"method": "r²SCAN", "program": "dft", "energy_above_hull_meV_per_atom": 61, "magnetic_order": "ferromagnetic", "kind_of_order_is_decided_in_this_method": false}, "notes_on_the_results": {"notes": ["Every transition is moved up by 1.45 eV, which makes the least direct gap 2.20 eV, as in HSE06. The band gap in HSE06 is 2.17 eV, and without phonons nothing is absorbed between the two.", "The transition across r²SCAN's least direct gap, at a point near k = (0.23, 0.01, 0.19), is forbidden or nearly so: its Kane energy 2|p|²/m is under 0.01 eV. No transition at that point up to 3.0 eV higher has a mean Kane energy of 1 eV.", "Some polarisation reaches 1 per μm at 2.29 eV, and at 2.79 eV all of them do, a spread of 0.49 eV. By axis, it is first reached at 2.29 eV across c and 2.79 eV along c. In between, the strongest absorption falls back to 0.16 per μm, at 2.46 eV.", "Up to 9 eV, the mean ε₂, smoothed, has peaks of 0.80 at 3.0 eV, 1.9 at 5.0 eV, 6.2 at 6.8 eV and 5.7 at 8.8 eV.", "The mean index rises by 0.1293 from 656 to 486 nm, for an Abbe number of 9.6, which doesn't count, since the crystal absorbs at or near those wavelengths.", "Sunlight (AM1.5G) offers 11.2 mA/cm² above the band gap of 2.17 eV, of which a film 500 nm thick on a mirror, with no reflection at its front, absorbs 6.5. With only the radiative loss of a perfect absorber with that gap, a film's efficiency would be 11.0%. That is as uncertain as the absorption near the edge.", "The shift exceeds the gap that it corrects, so the strength of the absorption near the edge is uncertain. Where that absorption is strong, the index is uncertain too, even at long wavelengths. In a magnet one shift for all transitions is crude, and those within an ion's own shell, which colour many such crystals, are missing.", "The remaining notes are on the crystal's structure and ground state.", "The magnetic order is undecided, since the lowest states are too close to rank with confidence.", "The gap depends on the order: in r²SCAN and on the same k-points, another state, with opposed spins and no net moment, has a gap that is 0.08 eV wider.", "Without a U, the gap in r²SCAN of a compound with moments on an open d shell can be several times too narrow.", "The ground state leaves out spin–orbit coupling, which is strong on Ru, and can change or remove the moments, and with them the order and any gap."]}, "run_times": {"this_property": ["HSE06 single point with band energies (20 atoms, 54 k-points, bands at 2 k-points, spin-polarised): 73 s on 16 vCPUs (AMD EPYC).", "r²SCAN single point with independent-particle optics, 2 runs (20 atoms, 160 k-points, spin-polarised): 29 s (1 k-point for the optics, 66 empty bands) and 5.2 min (98 empty bands) on 16 vCPUs (AMD EPYC).", "Together these used 1.8 vCPU-hours."]}}